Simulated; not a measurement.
{"formula": "RbKIn2Cl8", "space_group": "I-4", "property": "orbital make-up of the electronic states", "method": {"name": "r²SCAN+rVV10, with Löwdin's projections of the states", "program": "our DFT code", "known_error": "In our tests on 61 crystals, our DFT code and VASP agreed within 0.05 eV on a centre and 1 point on a share nine times in ten, but another choice of orbitals often changes a share by 10 to 60% of itself, and typically moves a centre by 0.1 eV, or by 0.3 for an early metal's d and 0.7 for a metal's p."}, "notes": ["Our DFT code projects the states on free atoms' orbitals, made orthogonal by Löwdin's method, and our own script averages over energy, so counts and shares are approximate.", "A shell's centre is the mean energy of the middle 80% of its filled states, over all its element's atoms, and its marks are the means around their 10% and 90% points. Its count includes its share of the bonds, so a formally empty shell has one too.", "Energies are from the valence-band top, and states are counted down to −17 eV. A shell may have gaps between its marks, so its centre is a mean and needn't be a level. Weight in a distant band can pull a mark far out, and the centre too.", "The shares of the highest filled and the lowest empty state are means over any states that are degenerate with them. Those within 0.3 eV can differ, since a flatter band nearby can outweigh that state.", "The rest of the states lies in shells that aren't named, such as most elements' outer s, or in no orbital, as between the atoms. Most metals' empty p shells aren't projected on, so their neighbours' counts and shares take in part of that weight.", "These states are calculated without spin–orbit coupling, which would split In 5p and Rb 4p.", "The remaining notes are on the crystal's structure and ground state.", "The gap of a halide in r²SCAN+rVV10 is typically 25 to 35% too narrow, by our tests."], "structure": {"cell": {"a": 6.912, "c": 15.11}, "sites": [["Rb", "2a", 0, 0, 0], ["K", "2c", 0, 0.5, 0.25], ["In", "2b", 0, 0, 0.5], ["In", "2d", 0, 0.5, 0.75], ["Cl", "8g", 0.1571, 0.24, 0.4123], ["Cl", "8g", 0.1659, 0.7393, 0.8346]], "relaxed_in": "r²SCAN+rVV10", "starting_structure": "a calculated one from the Alexandria database"}, "values": {"filled_shells": {"Rb 4p": {"electrons_per_atom": 6.0, "centre_eV": -7.96, "lower_mark_eV": -8.0, "upper_mark_eV": -7.9}, "K 3p": {"electrons_per_atom": 6.0, "centre_eV": -10.94, "lower_mark_eV": -11.0, "upper_mark_eV": -10.9}, "In 5s": {"electrons_per_atom": 0.8, "centre_eV": -5.83, "lower_mark_eV": -13.8, "upper_mark_eV": -4.0}, "In 5p": {"electrons_per_atom": 1.3, "centre_eV": null, "lower_mark_eV": null, "upper_mark_eV": -1.7}, "Cl 3p": {"electrons_per_atom": 5.5, "centre_eV": -1.02, "lower_mark_eV": -2.7, "upper_mark_eV": -0.2}}, "shares_within_0.3_eV_of_the_valence_band_top_percent": {"Cl 3p": 99, "the rest": 1}, "shares_within_0.3_eV_of_the_conduction_band_bottom_percent": {"In 5s": 44, "Cl 3p": 27, "the rest": 29}, "shares_of_the_highest_filled_state_percent": {"Cl 3p": 99, "the rest": 1}, "shares_of_the_lowest_empty_state_percent": {"In 5s": 41, "Cl 3p": 24, "the rest": 35}}, "ground_state": {"method": "r²SCAN+rVV10", "program": "our DFT code", "energy_above_hull_meV_per_atom": 29, "magnetic_order": "none"}, "notes_on_the_results": {"notes": ["Part of In 5p lies far down, among the s bands, which pull its lower mark down to −14.2 eV, and can pull its centre too, which comes out at −6.00 eV, so neither is given as a value.", "The highest energy at which Rb 4p holds most of the states is −7.94 eV, and the next band begins 3.60 eV above that. The highest energy at which K 3p holds most of the states is −10.89 eV, and the next band begins 2.90 eV above that."]}, "run_times": {"this_property": ["Our DFT code, r²SCAN+rVV10 single point with density of states (12 atoms, 4×4×4 k-mesh, 9×9×9 k-mesh for the density of states): 57 s on 16 vCPUs (Intel Xeon)."]}}